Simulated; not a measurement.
{"formula": "C8H6O2N2S4", "space_group": "P-1", "property": "lattice thermal conductivity", "of": {"temperature_K": 600}, "method": {"name": "the phonons' Boltzmann equation with three-phonon, four-phonon and isotope scattering, and wave-like tunnelling between branches, on forces from r²SCAN+rVV10", "program": "The DFT code, phono3py 4.13 and FourPhonon 1.3, with our own scripts for the force constants", "known_error": "In our tests near 300 K, some in PBEsol, crystals that were too anharmonic for this method or had imaginary modes came out at 0.3 to 4 times the measured value."}, "notes": ["An element's sites are numbered in the order in which the structure lists them.", "Wavevectors q are in the reciprocal axes of the conventional cell."], "caution": "Some of these results are doubtful; see the notes after them.", "values": {"conductivity_W_per_m_K": null}, "structure": {"cell": {"a": 4.685, "b": 5.493, "c": 10.492, "alpha": 82.37, "beta": 82.49, "gamma": 86.12}, "sites": [["C", "2i", 0.0401, 0.2569, 0.3576], ["C", "2i", 0.0844, 0.0271, 0.443], ["C", "2i", 0.2507, 0.4734, 0.1473], ["C", "2i", 0.4417, 0.0717, 0.2451], ["H", "2i", 0.0678, 0.5984, 0.1724], ["H", "2i", 0.2319, 0.4042, 0.0562], ["H", "2i", 0.4513, 0.5674, 0.1384], ["O", "2i", 0.1526, 0.5873, 0.6226], ["N", "2i", 0.2494, 0.269, 0.2505], ["S", "2i", 0.2944, 0.9628, 0.8715], ["S", "2i", 0.372, 0.8482, 0.3798]], "relaxed_in": "r²SCAN+rVV10", "starting_structure": "a measured one from the Crystallography Open Database"}, "ground_state": {"method": "r²SCAN+rVV10", "program": "dft", "energy_above_hull_meV_per_atom": 214, "magnetic_order": "none"}, "notes_on_the_results": {"notes": ["The conductivity isn't settled, since the calculation gives its phonons a mean width of 29.5% of their frequencies, counting none as over 100%, which is too wide for the method, whose limit is 8%. That width may be the method's error, since the crystal has stiff bonds, with phonons up to 3144 cm⁻¹, and where such bonds swing, as in a molecular ion, this method can overstate four-phonon scattering. Without four-phonon scattering, whose calculated rates are unsure once they are so high, the mean width would be 3.7%. The fitted force constants give no imaginary phonon.", "Much of the heat would pass by tunnelling between modes, which this method overestimates in a crystal of weakly bound layers, chains or molecules. The solution itself came to 2.25 W/(m K), as a mean over directions. That and the figures below may be far off, and count as no values. In our tests, crystals that were too anharmonic mostly came out at 0.4 to 0.9 times their measured conductivities, but CuI at 4 times. The force constants were fitted to the forces in 142 randomly displaced supercells, with Born charges found by perturbation theory with r²SCAN.", "By direction, the solution came to 2.64 W/(m K) along a, 1.99 along b and 2.12 along c, and its principal values are 1.50, 2.23 and 3.01. The lowest lies 41° from the normal to a and c. The lowest isn't settled, since much of it is tunnelling between modes, which this method overestimates across weakly bound layers or chains. The middle principal value, 2.23, may be too high, since 92% of it is tunnelling between modes, which this method overestimates across weakly bound chains or molecules.", "The heat capacity is 2.37 MJ/(m³ K). In displacements as large as classical thermal motion's, the cubic forces are 18% of the harmonic ones. The strongest bonds set that figure, which says little of a loosely held atom. Over all the modes, most of which carry little heat, the phonons' widths are on average 29.5% of their frequencies, and would be 3.7% without four-phonon scattering. Four-phonon collisions make 37% of the scattering of those that carry the heat.", "Half of the heat is carried by phonons below 33 cm⁻¹, and nine tenths below 66, in a spectrum that reaches 3144 and whose widest gap runs from 1715 to 3036. Half is carried by free paths of over 3.7 nm, in modes that hold 0.64% of the heat capacity. Half is carried by phonons that are faster than 2.5 km/s, and half by those that live longer than 1.4 ps. These medians follow whichever modes still carry the heat, so more scattering can raise them.", "By frequency, 16% of the heat is carried below 20 cm⁻¹, and from there, in steps of 10 cm⁻¹, the shares are 24, 23, 12, 11, 6, 2 and 1%, with 5% above 90. By branch, counted from the lowest at each wavevector, the first 6 carry 31, 28, 24, 7, 4 and 1%, and the other 60 together 4%.", "These are the 8 modes with the largest shares of the heat on this mesh of 315 wavevectors, each with its number of equivalent wavevectors, its frequency, speed and lifetime, and their joint share: branch 3 at q = (1/9, 0, 0), ×2, 29 cm⁻¹, 3.8 km/s, 4.7 ps, 4.7%; branch 2 at q = (0, 1/7, 0), ×2, 23 cm⁻¹, 3.5 km/s, 3.1 ps, 2.8%; branch 3 at q = (0, 1/7, 1/5), ×2, 33 cm⁻¹, 3.6 km/s, 3.4 ps, 2.8%; branch 3 at q = (0, 1/7, 0), ×2, 32 cm⁻¹, 3.9 km/s, 2.3 ps, 2.6%; branch 3 at q = (0, 0, 1/5), ×2, 30 cm⁻¹, 4.3 km/s, 2.2 ps, 2.1%; branch 1 at q = (1/9, 0, 0), ×2, 19 cm⁻¹, 3.0 km/s, 3.4 ps, 2.0%; branch 1 at q = (1/9, 1/7, 1/5), ×2, 12 cm⁻¹, 3.5 km/s, 2.8 ps, 2.0%; branch 1 at q = (0, 1/7, 1/5), ×2, 21 cm⁻¹, 2.8 km/s, 3.2 ps, 1.6%. The modes nearest Γ also stand for the longer waves that the mesh misses, so their shares, and those of the lowest frequencies, depend on the mesh. The four-phonon rates are sampled at random, so the lifetime and share of a mode that is scattered mostly that way can be far off.", "It would be 13% higher without four-phonon scattering, the same with one isotope of each element, and the same by relaxation times, which treat every collision as resisting the flow. Tunnelling between modes gives 88% of it, or 2.0 W/(m K), which is left out of the shares of the heat above. Our own correction for the longest sound waves, which phono3py's mesh samples poorly, gives 2% of the conductivity. In grains of 100 nm, whose walls scatter every phonon, it is 2.23 W/(m K), or 99% as much. That includes 2.0 W/(m K) of tunnelling, which was calculated again with the walls' scattering added to the modes' widths. Of the heat in those grains, tunnelling aside, half is carried below 34 cm⁻¹ and nine tenths below 67, and the lowest three branches carry 82%. Tunnelling isn't calculated again for the mean values without four-phonon scattering and with one isotope of each element, but is held at 2.0 W/(m K).", "By the fitted force constants, the lowest optical mode at Γ is 52 cm⁻¹, with 56% of its kinetic energy on S (44% on S1 and 12% on S2) and 25% on C (12% on C3); and the lowest mode of the waves that double the cell, at q = (0, 0, 1/2), is 24 cm⁻¹, with 52% of its kinetic energy on S (45% on S1) and 27% on C (15% on C3). Under 40 cm⁻¹ the fit can be off by tens of cm⁻¹, and can hide a weak instability. A mode can be low because its atoms are heavy, so these shares needn't show which atom is held most loosely.", "At 600 K its phonons are strongly damped. Heat then also shifts their frequencies, which is left out, and can change the value by a third or more. The widths and the four-phonon share may be too high, and the conductivity too low, since the crystal has stiff bonds, with phonons up to 3144 cm⁻¹, and where such bonds swing, as in a molecular ion, this method can overstate four-phonon scattering. Hydrogen's zero-point motion is large, and its effect on the force constants is left out. In our test, r²SCAN gave LiH 1.5 times its measured conductivity, and NaH 3 times a pressed pellet's.", "In its harmonic spectrum, by frozen waves, a mode at Γ or on the zone's boundary is too soft, beside the calculation's noise, to be sure of its frequency or that it's real.", "The remaining notes are on the crystal's structure and ground state.", "Its volume ends 6% smaller than in the measured structure from which it began. The calculation leaves out thermal and zero-point expansion.", "In our tests on crystals of molecules, so narrow a gap in r²SCAN+rVV10 was typically 25 to 40% narrower than HSE06's, which may itself be too narrow."]}, "run_times": {"this_property": ["Drawing of randomly displaced supercells: 5 s on 4 vCPUs (Intel Xeon).", "r²SCAN+rVV10 single point, 146 runs: from 6 s (66 atoms, 12 k-points) to 27 s (110 atoms, 12 k-points) on 16 vCPUs, summing to 27 min.", "r²SCAN DFPT permittivity and Born charges with their ground state (22 atoms, 96 k-points, further k-points of its own for the field's response): 58 s on 16 vCPUs (Intel Xeon).", "phono3py and FourPhonon, phonon Boltzmann transport with three-phonon scattering and randomly sampled four-phonon processes, after a fit of force constants to given forces (22 atoms, 315 three-phonon q-points): 16 min on 16 vCPUs (AMD EPYC).", "Together these used 12 vCPU-hours."]}}